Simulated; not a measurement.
{"formula": "RbH2PO4", "space_group": "P2_1/m", "property": "Bader charges", "method": {"name": "r²SCAN, with Bader's analysis of the density", "program": "our DFT code", "known_error": "In our tests on over 100 crystals, our DFT code's and VASP's mean charges of an element differed by 0.01 e in the median, and by about 0.3 e at most, in perchlorates, where our DFT code's match a calculation with all the electrons."}, "notes": ["Sites are numbered by element in the order of the structure's list, and are given only where an element's atoms differ by 0.05 e or more.", "A Bader charge is not an oxidation state: in a salt it's usually smaller, and in an alloy it also counts how the atoms share the space.", "Our own script averages the atoms' charges, and gives any maximum of the density on a bond between two like atoms of a non-metal or metalloid to those atoms.", "The remaining notes are on the crystal's structure and ground state.", "The gap in r²SCAN is typically 20 to 30% too narrow, by our tests."], "caution": "The crystal's structure or ground state is in some doubt; see the notes after the results.", "structure": {"cell": {"a": 4.875, "b": 6.021, "c": 7.481, "beta": 107.49}, "sites": [["Rb", "2e", 0.2751, 0.25, 0.7444], ["H", "2a", 0, 0, 0], ["H", "2e", 0.6823, 0.25, 0.3718], ["P", "2e", 0.211, 0.25, 0.2451], ["O", "2e", 0.5015, 0.25, 0.4099], ["O", "2e", 0.9726, 0.25, 0.3341], ["O", "4f", 0.2126, 0.0401, 0.1262]], "relaxed_in": "r²SCAN", "starting_structure": "a calculated one from the Materials Project"}, "values": {"mean_charges_e": {"Rb": 0.91, "H": 0.67, "P": 3.88, "O": -1.53}, "charges_of_unlike_sites_e": {"O1": -1.49, "O2": -1.57, "O3": -1.53}, "mean_basin_volumes_Å3": {"Rb": 26.6, "H": 1.2, "P": 2.9, "O": 18.1}}, "ground_state": {"method": "r²SCAN", "program": "our DFT code", "energy_above_hull_meV_per_atom": 12, "magnetic_order": "none"}, "notes_on_the_results": {"notes": ["The remaining notes are on the crystal's structure and ground state.", "The crystal lies 12 meV per atom above another structure of this formula, one from the Materials Project in space group Fdd2."]}, "run_times": {"this_property": ["Our DFT code, r²SCAN single point with Bader charges (16 atoms, 180 k-points): 10 s on 16 vCPUs (AMD EPYC)."]}}